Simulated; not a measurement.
{"formula": "Li2O", "space_group": "Fm-3m", "property": "relaxed structure and ground state", "method": {"name": "rVV10", "program": "VASP 6.6.1", "in_general": "The crystal is relaxed with density functional theory in VASP, a plane-wave PAW code, using rVV10, a nonlocal van der Waals functional, with spin. DFT starts from a learned potential's guess (PET-MAD or PET-OMat) where that lies near the starting structure, and from the starting structure too where the guess goes far. A few collinear magnetic orders are tried wherever a moment survives, and the relaxation keeps the starting symmetry unless such an order lowers it. All this is at 0 K, for perfectly ordered crystals, without zero-point energy, spin–orbit coupling or a Hubbard U. VASP gives the energies, forces and stresses, and our own optimiser moves the atoms and the cell, with the stress corrected for the finite cutoff."}, "values": {"volume_Å3_per_atom": 8.19, "density_g_per_cm3": 2.02, "formation_energy_eV_per_atom": -2.02, "band_gap_eV": 4.98, "least_direct_gap_eV": 5.26, "magnetic_order": "none"}, "structure": {"cell": {"a": 4.615}, "sites": [["Li", "8c", 0.25, 0.25, 0.25], ["O", "4a", 0, 0, 0]], "relaxed_in": "rVV10", "starting_structure": "a measured one from the Crystallography Open Database", "before_relaxation": {"space_group": "Fm-3m", "cell": {"a": 4.614}, "sites": [["Li", "8c", 0.25, 0.25, 0.25], ["O", "4a", 0, 0, 0]]}}, "measured": ["Measured at an unlisted temperature: a = 4.614 Å (David et al., Journal of the American Chemical Society, 2007; COD 4121514). The relaxed volume is 0.1% larger."], "notes_on_the_results": {"notes": ["Relaxed Li₂O: space group Fm-3m, 3 atoms in the primitive cell, 8.19 Å³ per atom, 2.02 g/cm³", "Neighbours: Li has 4 O at 2.00 Å [LiO₄ tetrahedron]. O has 8 Li at 2.00 Å [OLi₈ cube]. The shortest Li–Li distance is 2.31 Å.", "Formation energy: −2.020 eV per atom, from bcc Li (space group Im-3m) and O₂ molecules.", "Magnetism: no moments survive from a start with parallel spins.", "Band gap (rVV10): 4.98 eV, indirect, from Γ to X. The least direct gap is 5.26 eV, at Γ."]}, "run_times": {"this_calculation": ["VASP, rVV10 single point, 2 runs (3 atoms): 8 s (6×6×6 k-mesh, spin-polarised, light settings) and 9 s (9×9×9 k-mesh) on 16 vCPUs.", "The learned potential PET-OMat, finite-difference Hessian to precondition DFT's relaxation (3 atoms): 9 s on 4 vCPUs (AMD EPYC).", "VASP, rVV10 relaxation (3 atoms, 6×6×6 k-mesh, 3 steps): 16 s on 16 vCPUs (AMD EPYC).", "VASP, rVV10 single point with band energies (3 atoms, 7×7×7 k-mesh, bands at 121 k-points): 12 s on 16 vCPUs (AMD EPYC).", "Together these used 13 vCPU-minutes."]}}